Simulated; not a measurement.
{"formula": "Bi(AsF6)F2", "space_group": "P2_1/m", "property": "infrared spectrum", "method": {"name": "r²SCAN+rVV10, from the harmonic vibrations at Γ and the Born charges, with the response to a field in r²SCAN", "program": "dft", "known_error": "In our tests of r²SCAN on 200 measured infrared and Raman lines of 41 crystals, half of the frequencies were within 1.6% and nine in ten within 7%, soft ones worst, but no intensity was compared with a measurement."}, "notes": ["By symmetry, the optical modes are 18Ag + 12Bg, seen in Raman spectra alone; and 11Au + 16Bu, seen in infrared spectra alone.", "Only a few kinds of bond are examined in naming a mode's motion, so it may also stretch others.", "The lines are at their harmonic, transverse frequencies, and a negative one is imaginary. Stability away from Γ wasn't calculated. Intensities are areas, averaged over directions and for a mole of the formula as it's written. A relative one has the largest as 100, and is null where symmetry forbids the line. Brackets give the direction of the field that is absorbed. Only the main shares of the kinetic energy are given.", "The values leave out spin–orbit coupling.", "The remaining notes are on the crystal's structure and ground state.", "Without spin–orbit coupling, the gap in r²SCAN+rVV10 of a compound of Pb, Bi or Po can be far wider than the real one, as it is in PbTe and Bi₂Te₃.", "With spin–orbit coupling a gap in r²SCAN+rVV10 is usually too narrow, so it needn't be nearer the real one than the gap without."], "caution": "Some of these results are doubtful; see the notes after them.", "structure": {"cell": {"a": 6.551, "b": 6.007, "c": 7.313, "beta": 109.21}, "sites": [["Bi", "2e", 0.0886, 0.25, 0.4008], ["As", "2e", 0.6837, 0.25, 0.8147], ["F", "2e", 0.4809, 0.25, 0.91], ["F", "2e", 0.5051, 0.25, 0.575], ["F", "2e", 0.8786, 0.25, 0.048], ["F", "2e", 0.9002, 0.25, 0.7224], ["F", "4f", 0.1824, 0.5163, 0.626], ["F", "4f", 0.3067, 0.0383, 0.1907]], "relaxed_in": "r²SCAN+rVV10", "starting_structure": "a guess, made by putting other elements into another crystal's structure, and relaxing or resizing it with learned potentials"}, "values": {"infrared_active_lines": 27, "strongest_line_cm-1": null, "as_calculated_for_the_unstable_structure": {"strongest_line_cm-1": 613, "its_intensity_km_per_mol": 566, "total_intensity_km_per_mol": 2854, "highest_polar_longitudinal_frequency_cm-1": 774, "lines": [{"frequency_cm-1": -29, "symmetry": "Au (∥ b)", "relative_intensity": 0, "raman_active": false, "kinetic_energy": "F 73%, Bi 18%"}, {"frequency_cm-1": 8, "symmetry": "Bg", "relative_intensity": null, "raman_active": true, "kinetic_energy": "F 88%", "motion": "turns AsF₆ groups"}, {"frequency_cm-1": 53, "symmetry": "Bg", "relative_intensity": null, "raman_active": true, "kinetic_energy": "F 91%", "motion": "turns AsF₆ groups"}, {"frequency_cm-1": 57, "symmetry": "Ag", "relative_intensity": null, "raman_active": true, "kinetic_energy": "Bi 81%"}, {"frequency_cm-1": 75, "symmetry": "Au (∥ b)", "relative_intensity": 5, "raman_active": false, "kinetic_energy": "F 91%", "motion": "turns AsF₆ groups"}, {"frequency_cm-1": 76, "symmetry": "Bu (⊥ b)", "relative_intensity": 3, "raman_active": false, "kinetic_energy": "F 68%, Bi 21%"}, {"frequency_cm-1": 78, "symmetry": "Bg", "relative_intensity": null, "raman_active": true, "kinetic_energy": "F 78%, As 21%", "motion": "shifts AsF₆ groups"}, {"frequency_cm-1": 79, "symmetry": "Ag", "relative_intensity": null, "raman_active": true, "kinetic_energy": "F 70%, As 16%"}, {"frequency_cm-1": 79, "symmetry": "Au (∥ b)", "relative_intensity": 8, "raman_active": false, "kinetic_energy": "F 73%, Bi 19%"}, {"frequency_cm-1": 81, "symmetry": "Ag", "relative_intensity": null, "raman_active": true, "kinetic_energy": "F 80%, As 18%"}, {"frequency_cm-1": 89, "symmetry": "Bu (⊥ b)", "relative_intensity": 11, "raman_active": false, "kinetic_energy": "Bi 42%, F 37%, As 21%"}, {"frequency_cm-1": 93, "symmetry": "Ag", "relative_intensity": null, "raman_active": true, "kinetic_energy": "F 58%, As 29%", "motion": "shifts AsF₆ groups"}, {"frequency_cm-1": 117, "symmetry": "Bu (⊥ b)", "relative_intensity": 10, "raman_active": false, "kinetic_energy": "F 73%, Bi 20%"}, {"frequency_cm-1": 128, "symmetry": "Ag", "relative_intensity": null, "raman_active": true, "kinetic_energy": "Bi 84%"}, {"frequency_cm-1": 128, "symmetry": "Bg", "relative_intensity": null, "raman_active": true, "kinetic_energy": "F 99%"}, {"frequency_cm-1": 148, "symmetry": "Bg", "relative_intensity": null, "raman_active": true, "kinetic_energy": "Bi 90%"}, {"frequency_cm-1": 164, "symmetry": "Au (∥ b)", "relative_intensity": 2, "raman_active": false, "kinetic_energy": "F 98%"}, {"frequency_cm-1": 178, "symmetry": "Ag", "relative_intensity": null, "raman_active": true, "kinetic_energy": "F 98%"}, {"frequency_cm-1": 198, "symmetry": "Bu (⊥ b)", "relative_intensity": 3, "raman_active": false, "kinetic_energy": "F 96%"}, {"frequency_cm-1": 234, "symmetry": "Ag", "relative_intensity": null, "raman_active": true, "kinetic_energy": "F 100%", "motion": "bends AsF₆ groups"}, {"frequency_cm-1": 234, "symmetry": "Au (∥ b)", "relative_intensity": 17, "raman_active": false, "kinetic_energy": "F 97%", "motion": "bends AsF₆ groups"}, {"frequency_cm-1": 235, "symmetry": "Bg", "relative_intensity": null, "raman_active": true, "kinetic_energy": "F 100%", "motion": "bends AsF₆ groups"}, {"frequency_cm-1": 239, "symmetry": "Bu (⊥ b)", "relative_intensity": 1, "raman_active": false, "kinetic_energy": "F 99%", "motion": "bends AsF₆ groups"}, {"frequency_cm-1": 250, "symmetry": "Au (∥ b)", "relative_intensity": 84, "raman_active": false, "kinetic_energy": "F 94%", "motion": "stretches Bi–F"}, {"frequency_cm-1": 259, "symmetry": "Ag", "relative_intensity": null, "raman_active": true, "kinetic_energy": "F 99%", "motion": "bends AsF₆ groups"}, {"frequency_cm-1": 261, "symmetry": "Bu (⊥ b)", "relative_intensity": 2, "raman_active": false, "kinetic_energy": "F 100%", "motion": "bends AsF₆ groups"}, {"frequency_cm-1": 279, "symmetry": "Ag", "relative_intensity": null, "raman_active": true, "kinetic_energy": "F 99%", "motion": "stretches Bi–F"}, {"frequency_cm-1": 305, "symmetry": "Au (∥ b)", "relative_intensity": 4, "raman_active": false, "kinetic_energy": "F 99%", "motion": "stretches Bi–F"}, {"frequency_cm-1": 322, "symmetry": "Bu (⊥ b)", "relative_intensity": 42, "raman_active": false, "kinetic_energy": "F 84%"}, {"frequency_cm-1": 329, "symmetry": "Bg", "relative_intensity": null, "raman_active": true, "kinetic_energy": "F 100%", "motion": "stretches Bi–F"}, {"frequency_cm-1": 341, "symmetry": "Au (∥ b)", "relative_intensity": 1, "raman_active": false, "kinetic_energy": "F 99%", "motion": "bends AsF₆ groups"}, {"frequency_cm-1": 352, "symmetry": "Ag", "relative_intensity": null, "raman_active": true, "kinetic_energy": "F 94%", "motion": "bends AsF₆ groups"}, {"frequency_cm-1": 352, "symmetry": "Bg", "relative_intensity": null, "raman_active": true, "kinetic_energy": "F 100%", "motion": "bends AsF₆ groups"}, {"frequency_cm-1": 361, "symmetry": "Bu (⊥ b)", "relative_intensity": 63, "raman_active": false, "kinetic_energy": "F 75%, As 24%", "motion": "bends AsF₆ groups"}, {"frequency_cm-1": 365, "symmetry": "Bu (⊥ b)", "relative_intensity": 6, "raman_active": false, "kinetic_energy": "F 96%", "motion": "bends AsF₆ groups"}, {"frequency_cm-1": 369, "symmetry": "Au (∥ b)", "relative_intensity": 5, "raman_active": false, "kinetic_energy": "F 82%, As 18%", "motion": "bends AsF₆ groups"}, {"frequency_cm-1": 371, "symmetry": "Bg", "relative_intensity": null, "raman_active": true, "kinetic_energy": "F 83%, As 17%", "motion": "bends AsF₆ groups"}, {"frequency_cm-1": 377, "symmetry": "Au (∥ b)", "relative_intensity": 9, "raman_active": false, "kinetic_energy": "F 87%", "motion": "bends AsF₆ groups"}, {"frequency_cm-1": 377, "symmetry": "Bg", "relative_intensity": null, "raman_active": true, "kinetic_energy": "F 90%", "motion": "bends AsF₆ groups"}, {"frequency_cm-1": 380, "symmetry": "Ag", "relative_intensity": null, "raman_active": true, "kinetic_energy": "F 74%, As 25%", "motion": "bends AsF₆ groups"}, {"frequency_cm-1": 385, "symmetry": "Bu (⊥ b)", "relative_intensity": 9, "raman_active": false, "kinetic_energy": "F 64%, As 32%", "motion": "bends AsF₆ groups"}, {"frequency_cm-1": 398, "symmetry": "Ag", "relative_intensity": null, "raman_active": true, "kinetic_energy": "F 69%, As 30%", "motion": "bends AsF₆ groups"}, {"frequency_cm-1": 408, "symmetry": "Bg", "relative_intensity": null, "raman_active": true, "kinetic_energy": "F 92%", "motion": "stretches Bi–F"}, {"frequency_cm-1": 419, "symmetry": "Ag", "relative_intensity": null, "raman_active": true, "kinetic_energy": "F 96%", "motion": "stretches Bi–F"}, {"frequency_cm-1": 425, "symmetry": "Bu (⊥ b)", "relative_intensity": 7, "raman_active": false, "kinetic_energy": "F 93%", "motion": "stretches Bi–F"}, {"frequency_cm-1": 539, "symmetry": "Ag", "relative_intensity": null, "raman_active": true, "kinetic_energy": "F 100%", "motion": "stretches As–F antisymmetrically"}, {"frequency_cm-1": 558, "symmetry": "Bu (⊥ b)", "relative_intensity": 4, "raman_active": false, "kinetic_energy": "F 98%", "motion": "stretches As–F antisymmetrically"}, {"frequency_cm-1": 576, "symmetry": "Ag", "relative_intensity": null, "raman_active": true, "kinetic_energy": "F 98%", "motion": "stretches As–F antisymmetrically"}, {"frequency_cm-1": 596, "symmetry": "Bu (⊥ b)", "relative_intensity": 1, "raman_active": false, "kinetic_energy": "F 98%", "motion": "stretches As–F antisymmetrically"}, {"frequency_cm-1": 613, "symmetry": "Bu (⊥ b)", "relative_intensity": 100, "raman_active": false, "kinetic_energy": "F 75%, As 25%", "motion": "stretches As–F antisymmetrically"}, {"frequency_cm-1": 623, "symmetry": "Ag", "relative_intensity": null, "raman_active": true, "kinetic_energy": "F 72%, As 28%", "motion": "stretches As–F antisymmetrically"}, {"frequency_cm-1": 672, "symmetry": "Bu (⊥ b)", "relative_intensity": 9, "raman_active": false, "kinetic_energy": "F 97%", "motion": "stretches As–F"}, {"frequency_cm-1": 676, "symmetry": "Ag", "relative_intensity": null, "raman_active": true, "kinetic_energy": "F 98%", "motion": "stretches As–F"}, {"frequency_cm-1": 682, "symmetry": "Au (∥ b)", "relative_intensity": 61, "raman_active": false, "kinetic_energy": "F 71%, As 29%", "motion": "stretches As–F antisymmetrically"}, {"frequency_cm-1": 684, "symmetry": "Bg", "relative_intensity": null, "raman_active": true, "kinetic_energy": "F 71%, As 29%", "motion": "stretches As–F antisymmetrically"}, {"frequency_cm-1": 746, "symmetry": "Bu (⊥ b)", "relative_intensity": 37, "raman_active": false, "kinetic_energy": "F 77%, As 23%", "motion": "stretches As–F antisymmetrically"}, {"frequency_cm-1": 754, "symmetry": "Ag", "relative_intensity": null, "raman_active": true, "kinetic_energy": "F 75%, As 25%", "motion": "stretches As–F antisymmetrically"}]}}, "ground_state": {"method": "r²SCAN+rVV10", "program": "dft", "energy_above_hull_meV_per_atom": 0, "magnetic_order": "none"}, "notes_on_the_results": {"notes": ["The second strongest line, at 250 cm⁻¹, is 84% as strong as the strongest, so a small error could make them change places. No line or strength counts as a value, since the structure is unstable.", "The Born charges, as means over directions and each element's atoms, are 4.16 for Bi, 4.29 for As and −1.06 for F. A line's dipole needn't follow from the mean Born charges, since their principal values run from −2.42 to −0.44 for F.", "An imaginary frequency means that in r²SCAN+rVV10 the crystal would distort along that vibration. Moving the atoms along the vibration at 29i cm⁻¹ would lower the space group to P2_1."]}, "run_times": {"this_property": ["r²SCAN+rVV10 finite-difference Γ-point phonons with their ground state (20 atoms, 36 k-points): 1.7 min on 16 vCPUs (AMD EPYC).", "r²SCAN DFPT permittivity and Born charges with their ground state (20 atoms, 36 k-points, further k-points of its own for the field's response): 14 s on 16 vCPUs (AMD EPYC).", "Together these used 30 vCPU-minutes."]}}